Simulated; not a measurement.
{"formula": "La3NiSi3", "space_group": "Imm2", "property": "orbital make-up of the electronic states", "method": {"name": "r²SCAN, with Löwdin's projections of the states", "program": "our DFT code", "known_error": "In our tests on 61 crystals, our DFT code and VASP agreed within 0.05 eV on a centre and 1 point on a share nine times in ten, but another choice of orbitals often changes a share by 10 to 60% of itself, and typically moves a centre by 0.1 eV, or by 0.3 for an early metal's d and 0.7 for a metal's p."}, "notes": ["Our DFT code projects the states on free atoms' orbitals, made orthogonal by Löwdin's method, and our own script averages over energy, so counts and shares are approximate.", "A shell's centre is the mean energy of the middle 80% of its filled states, over all its element's atoms, and its marks are the means around their 10% and 90% points. Its count includes its share of the bonds, so a formally empty shell has one too.", "Energies are from the Fermi level, and states are counted down to −12 eV, or −17 for La 5d and Si 3p. A shell may have gaps between its marks, so its centre is a mean and needn't be a level. Weight in a distant band can pull a mark far out, and the centre too.", "Densities of states are of both spins, and are converged to about 5%, except beside narrow peaks and in dips. Those at the Fermi level are averaged over about 0.1 eV, so beside a steep edge they take in its tail.", "The rest of the states lies in shells that aren't named, such as most elements' outer s, or in no orbital, as between the atoms. Most metals' empty p shells aren't projected on, so their neighbours' counts and shares take in part of that weight.", "The d shell of La is wide enough to take in part of the neighbours' states, so its weight in the filled states and at the Fermi level can be too high.", "The f shell of La is empty in the free atom, so its count is mixed in from other states, and its weight in the filled states and at the Fermi level depends much on the projection."], "caution": "The crystal's structure or ground state is in some doubt; see the notes after the results.", "structure": {"cell": {"a": 4.088, "b": 4.414, "c": 18.307}, "sites": [["La", "2a", 0, 0, 0], ["La", "2a", 0, 0, 0.3647], ["La", "2b", 0, 0.5, 0.6797], ["Ni", "2b", 0, 0.5, 0.1131], ["Si", "2a", 0, 0, 0.5499], ["Si", "2a", 0, 0, 0.8166], ["Si", "2b", 0, 0.5, 0.2373]], "relaxed_in": "r²SCAN", "starting_structure": "a calculated one from the Materials Project"}, "values": {"filled_shells": {"La 5d": {"electrons_per_atom": 2.2, "centre_eV": -2.05, "lower_mark_eV": -6.6, "upper_mark_eV": -0.3}, "La 4f": {"electrons_per_atom": 0.2, "centre_eV": -1.51, "lower_mark_eV": -4.6, "upper_mark_eV": -0.2}, "Ni 3d": {"electrons_per_atom": 8.9, "centre_eV": -1.91, "lower_mark_eV": -2.9, "upper_mark_eV": -0.8}, "Si 3p": {"electrons_per_atom": 2.9, "centre_eV": -2.5, "lower_mark_eV": -5.6, "upper_mark_eV": -0.7}}, "states_at_the_fermi_level_per_eV_per_atom": 0.63, "mean_states_per_eV_per_atom_in_ranges_from_the_fermi_level": {"−1.5 to 0 eV": 0.79, "−0.3 to 0 eV": 0.62, "0 to 0.3 eV": 0.73, "0 to 1.5 eV": 0.65}, "shares_at_the_fermi_level_percent": {"La 5d": 58, "Si 3p": 17, "Ni 3d": 9, "La 4f": 5, "the rest": 11}, "states_at_the_fermi_level_per_eV_per_atom_of_its_element": {"La 5d": 0.85, "La 4f": 0.074, "Ni 3d": 0.39, "Si 3p": 0.25}}, "ground_state": {"method": "r²SCAN", "program": "our DFT code", "energy_above_hull_meV_per_atom": 27, "magnetic_order": "ferromagnetic", "kind_of_order_is_decided_in_this_method": false}, "notes_on_the_results": {"notes": ["Within 1.5 eV of the Fermi level the density of states, per eV and atom and averaged over about 0.1 eV, is highest (1.15) at −1.10 eV. Within 1.5 eV of the Fermi level it is lowest (0.36) at +1.00 eV.", "The remaining notes are on the crystal's structure and ground state.", "Learned potentials relaxed some other structures of this formula and put them higher, and DFT didn't calculate them, so one may still be lower.", "The magnetic order is undecided, since a rougher run with opposed spins, which are slight within the atomic spheres, ended near or below parallel spins and wasn't followed up. DFT often gives a metal weak moments that the real one lacks, so this one's may not be real."]}, "run_times": {"this_property": ["Our DFT code, r²SCAN single point with density of states, 2 runs (7 atoms, 9×9×9 k-mesh, 17×17×17 k-mesh for the density of states, spin-polarised): 2.3 to 2.9 min each on 16 vCPUs (AMD EPYC)."]}}